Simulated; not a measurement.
{"formula": "Sc4MgZn", "space_group": "P4/mmm", "property": "electric field gradients and quadrupole couplings", "method": {"name": "r²SCAN", "program": "dft", "known_error": "In our tests on 74 crystals, none a known magnet or with a U, 83 quadrupole couplings lay typically 10% from the measured ones, but small ones can be far off, and in four salts with nearly degenerate d orbitals Fe's Mössbauer splittings were mostly 1.6 to 3 times too large."}, "notes": ["The gradients are for atoms at rest. Vzz is the tensor's principal value of largest size. A coupling is the size of eQVzz/h, for the isotope's tabulated quadrupole moment Q (Stone, IAEA, INDC(NDS)-0833, 2021). A site's number counts its element's sites in the structure's order.", "The gradients are those of the magnetic state, whose order, uneven filling of the orbitals or slight distortion can give a site a gradient or an asymmetry that the structure's symmetry forbids. Where it makes a site's atoms differ, the largest is given. An NQR line leaves out the hyperfine field of that order, which would split it.", "The remaining notes are on the crystal's structure and ground state.", "r²SCAN can give a metal moments that are too large, or that the real one lacks, and can choose the wrong order."], "caution": "Some of these results are doubtful; see the notes after them.", "values": {"sites": {"Sc1": {"Vzz_1e21_V_per_m2": -0.04, "asymmetry": 0.0, "Vzz_axis": "along c", "isotope": "45Sc", "quadrupole_coupling_size_MHz": 0.236, "highest_NQR_line_MHz": 0.051}, "Sc2": {"Vzz_1e21_V_per_m2": 0.04, "asymmetry": 0.0, "Vzz_axis": "along c", "isotope": "45Sc", "quadrupole_coupling_size_MHz": 0.215, "highest_NQR_line_MHz": 0.046}, "Mg": {"Vzz_1e21_V_per_m2": -0.45, "asymmetry": 0.0, "isotope": "25Mg", "quadrupole_coupling_size_MHz": 2.14, "highest_NQR_line_MHz": 0.643}, "Zn": {"Vzz_1e21_V_per_m2": -0.98, "asymmetry": 0.0, "isotope": "67Zn", "quadrupole_coupling_size_MHz": 2.9, "highest_NQR_line_MHz": 0.87}}}, "structure": {"cell": {"a": 3.308, "c": 12.307}, "sites": [["Sc", "2g", 0, 0, 0.3614], ["Sc", "2h", 0.5, 0.5, 0.1794], ["Mg", "1a", 0, 0, 0], ["Zn", "1d", 0.5, 0.5, 0.5]], "relaxed_in": "r²SCAN", "starting_structure": "a calculated one from the Alexandria database"}, "ground_state": {"method": "r²SCAN", "program": "dft", "energy_above_hull_meV_per_atom": 26, "magnetic_order": "antiferromagnetic", "kind_of_order_is_decided_in_this_method": false}, "notes_on_the_results": {"notes": ["At Sc1, a coarser mesh of k-points changes the gradient by 18%.", "At Mg and Zn, a coarser mesh of k-points may change the gradient by up to a quarter, or by 0.04 × 10²¹ V/m² where it is small.", "The remaining notes are on the crystal's structure and ground state.", "The magnetic order is undecided, since the lowest states are too close to rank with confidence."]}, "run_times": {"this_property": ["r²SCAN single point with electric field gradients, 2 runs (12 atoms, spin-polarised): 24 s (324 k-points) and 41 s (784 k-points) on 16 vCPUs (AMD EPYC)."]}}